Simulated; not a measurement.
{"formula": "Na2Co2TeO6", "space_group": "C2/m", "property": "magnetic ground state among collinear orders", "method": {"name": "r²SCAN+U (U = 2.3 eV on Co)", "program": "dft", "known_error": "On oxides and halides with a U in our tests, it told rightly whether a magnet has a net moment or is an antiferromagnet in 158 of 184, missed measured ordered moments by 0.3 μB on average, and gave an order to 10 of 11 that really have none. Its competing phases and elements may have used any of our builds. Put on one zero, their energies agreed within 0.13 meV per atom in nine of ten, but about one magnetic run in fifty ended in another state."}, "notes": ["The moments are spins alone, and a site's is that within a sphere whose radius is about 0.4 of its atom's shortest bond.", "A label such as O1 counts that element's sites, in the structure's order.", "The values with spin–orbit coupling rest on a further run, with no atom moved and the spins started along c. All the others leave it out.", "In our tests on oxides, the gap in r²SCAN with a U missed measured ones by 0.5 eV on average, and was about as often too wide as too narrow."], "caution": "Some of these results are doubtful; see the notes after them.", "structure": {"cell": {"a": 5.368, "b": 9.081, "c": 5.749, "beta": 109.62}, "sites": [["Na", "4g", 0, 0.1781, 0], ["Co", "4h", 0, 0.3358, 0.5], ["Te", "2c", 0, 0, 0.5], ["O", "4i", 0.2322, 0, 0.3041], ["O", "8j", 0.2201, 0.1569, 0.6961]], "relaxed_in": "r²SCAN+U (U = 2.3 eV on Co)", "starting_structure": "a calculated one from the Open Quantum Materials Database"}, "values": {"magnetic_order": "antiferromagnetic", "kind_of_order_is_decided_in_this_method": true, "net_moment_μB_per_formula_unit": 0.0, "site_moments_μB": {"Co": [2.61, -2.61], "O1": [0.06, -0.06], "O2": [0.07, -0.07, 0.0]}, "with_spin_orbit": {"sizes_of_spin_moments_μB": {"Co": 2.61}}, "without_it_on_the_same_k_points": {"sizes_of_spin_moments_μB": {"Co": 2.61}}, "list_of_orders": [{"order": "the ground state's order (spins opposed in none of the Co–Co pairs at 2.98 Å, half at 3.10 Å, half at 5.69 Å and none at 5.75 Å)", "energy_meV_per_magnetic_atom": -2.4}, {"order": "spins opposed in none of the Co–Co pairs at 2.98 Å, half at 3.10 Å, half at 5.69 Å and all at 5.75 Å", "energy_meV_per_magnetic_atom": -2.3}, {"order": "spins opposed in all of the Co–Co pairs at 2.98 Å, none at 3.10 Å, all at 5.69 Å and all at 5.75 Å", "energy_meV_per_magnetic_atom": -1.9}, {"order": "spins opposed in all of the Co–Co pairs at 2.98 Å, none at 3.10 Å, none at 5.69 Å and none at 5.75 Å", "energy_meV_per_magnetic_atom": -1.9}, {"order": "parallel spins", "energy_meV_per_magnetic_atom": 0}]}, "ground_state": {"method": "r²SCAN+U", "program": "dft", "energy_above_hull_meV_per_atom": 0}, "notes_on_the_results": {"notes": ["By their coarse meshes of k-points, the list's energies can be several meV off.", "Spins are parallel out to 2.98 Å, and opposed in half of the Co–Co pairs at 3.10 Å. The spins form (110) layers 1.4 to 3.0 Å apart, two up and two down.", "This is the lowest state found from 13 collinear starts. The list's distances and energies, per Co, are from rougher runs with fewer k-points, on the structure relaxed from parallel spins. With the full k-points, and relaxed only where that promised a gain, this state lies 2.4 meV per Co below parallel spins. Relaxing this order promised next to no gain, so its structure is the one to which the parallel start relaxed. The list leaves out further states, from −0.1 up.", "The electrons with a U may settle in several states, and this is the lowest that a search found in this cell."]}}